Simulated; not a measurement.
{"material": "amorphous Zr₀.₈Ga₀.₂O₁.₉ on GaN", "family": "amorphous insulators on GaN and silicon carbide", "design": {"channel": "GaN", "host": "Zr", "guest": "Ga", "share": 0.2, "nitrogen": 0}, "what": "one cell of amorphous Zr₀.₈Ga₀.₂O₁.₉", "formula": "Ga8Zr32O76", "method": "Quenched from the melt with the learned potential PET-MAD, which also gave the vibrations, and relaxed with its cell in r²SCAN (our DFT code). The gap with vibrations is from one snapshot, so its difference from the gap at rest is noisy. A gap is at Γ. It passes over one filled level for every 20 anions, and up to as many empty ones that are spread over fewer than ten atoms. The optical permittivity is from r²SCAN in VASP.", "check_against_measurements": {"summary": "Barriers for holes were compared with 18 photoemission values from three groups, mostly of simple oxides on GaN. A change of insulator within one group's values was 0.63 eV off, against 1.03 eV for predicting no change, but among the metal oxides alone it was hardly better than predicting no change. Barriers for electrons failed the same check (1.6 eV off, no better than no change), and oxynitrides, the interface's own dipole and the other properties are unchecked.", "properties": {"barrier for holes": {"bar": "missed, with an error in a change of 0.63 eV, where 0.5 was allowed and predicting no change gives 1.03", "least_change_taken_as_resolved": "0.65 eV"}}, "failed": {"barrier for electrons": "an error in a change of 1.63 eV, against a bar of 0.50 and 1.60 for predicting no change"}}, "known_limit": "Against 12 measured cases on GaN and SiC, ten of this method's conduction edges were within about 0.8 eV, as often high as low. MgO's was about 3 eV too low, and that of an oxide of Al and Ti 1.5 eV too high. So a change in the barrier for electrons between insulators was no better than predicting none.", "caveats": ["By our own rule, a cell is partly crystallised if its cations' strongest Bragg peak is over half a perfect crystal's. Glassy ones have 0.15 to 0.4 of it, and some lie between.", "The hybrid's gaps of these glasses can miss those of real films by about 2 eV either way. Silica's is 9.9 eV against a measured 8.9 (Afanas'ev and Stesmans, 2000), and MgO's barriers on GaN are 2.3 eV for holes and 0.1 for electrons, against a measured 1.2 and 2.8 (Supardan and colleagues, 2019)."], "quench_ps": 14.1, "partly_crystallised": false, "density_g_cm3": 5.127, "optical_permittivity_zz": 4.238, "gap_ev": {"r2scan": 4.262, "hse06": 5.354, "dielectric_dependent_pbe0": 5.986, "dielectric_dependent_pbe0_with_vibrations": 5.685}, "cations": {"Ga": {"anions_around": 4.625, "median_bond_angstrom": 1.88}, "Zr": {"anions_around": 6.625, "median_bond_angstrom": 2.133}}, "largest_force_left_ev_angstrom": 0.048, "structure_from_learned_potential": {"lattice_angstrom": [[11.586, 0.0, 0.0], [0.0, 11.586, 0.0], [0.0, 0.0, 11.586]], "sites_fractional": [["Ga", 0.9494, 0.0053, 0.4257], ["O", 0.3026, 0.0588, 0.8757], ["O", 0.3368, 0.2772, 0.0081], ["O", 0.6541, 0.2736, 0.2007], ["O", 0.7869, 0.741, 0.8495], ["O", 0.6718, 0.0469, 0.2046], ["Zr", 0.9065, 0.6324, 0.1649], ["Ga", 0.8632, 0.8452, 0.9569], ["O", 0.3471, 0.7427, 0.5748], ["Zr", 0.0378, 0.0526, 0.1314], ["O", 0.025, 0.8021, 0.9868], ["O", 0.6901, 0.8886, 0.995], ["Zr", 0.3587, 0.1093, 0.706], ["Zr", 0.7582, 0.8933, 0.1671], ["O", 0.7043, 0.1755, 0.4117], ["O", 0.7673, 0.0602, 0.6634], ["O", 0.3866, 0.9003, 0.1689], ["Zr", 0.8112, 0.1834, 0.2423], ["O", 0.5113, 0.4393, 0.7299], ["O", 0.8422, 0.9112, 0.4968], ["Zr", 0.5079, 0.9858, 0.2608], ["Ga", 0.8561, 0.3646, 0.7267], ["O", 0.8903, 0.9532, 0.8362], ["O", 0.8879, 0.9744, 0.0631], ["Ga", 0.8598, 0.6012, 0.8676], ["Zr", 0.1081, 0.7678, 0.8322], ["O", 0.2568, 0.7112, 0.7731], ["O", 0.2117, 0.1219, 0.1016], ["O", 0.3013, 0.5018, 0.8146], ["O", 0.4861, 0.3394, 0.5023], ["O", 0.8921, 0.2462, 0.8157], ["O", 0.9266, 0.5515, 0.0007], ["O", 0.9454, 0.1397, 0.5178], ["O", 0.4106, 0.6694, 0.3225], ["Zr", 0.1331, 0.1286, 0.5712], ["Zr", 0.3573, 0.5177, 0.2031], ["O", 0.0731, 0.6666, 0.2161], ["O", 0.0502, 0.8522, 0.6903], ["O", 0.8963, 0.0263, 0.2782], ["Zr", 0.184, 0.8341, 0.5648], ["Zr", 0.1612, 0.7816, 0.1114], ["O", 0.3238, 0.2728, 0.7855], ["Zr", 0.3318, 0.2237, 0.1775], ["O", 0.4738, 0.7748, 0.0041], ["O", 0.5695, 0.3176, 0.9566], ["O", 0.992, 0.4577, 0.1751], ["Zr", 0.1725, 0.3708, 0.7118], ["Ga", 0.4673, 0.7446, 0.1691], ["O", 0.7488, 0.3114, 0.6161], ["O", 0.6641, 0.8783, 0.7239], ["Ga", 0.6294, 0.0371, 0.7574], ["Zr", 0.3827, 0.5941, 0.6812], ["Zr", 0.8669, 0.1161, 0.9117], ["Zr", 0.8043, 0.7491, 0.4381], ["O", 0.3902, 0.5048, 0.0181], ["Zr", 0.848, 0.4653, 0.3936], ["O", 0.6485, 0.4386, 0.3904], ["O", 0.5022, 0.9437, 0.8559], ["Zr", 0.8372, 0.8902, 0.6829], ["Zr", 0.9514, 0.5898, 0.6206], ["Zr", 0.1994, 0.191, 0.9266], ["O", 0.9969, 0.6404, 0.7862], ["Zr", 0.3063, 0.3391, 0.4657], ["O", 0.0266, 0.4537, 0.4133], ["O", 0.1382, 0.1843, 0.7345], ["O", 0.2879, 0.4573, 0.5984], ["O", 0.1217, 0.9204, 0.1938], ["O", 0.2238, 0.2531, 0.3224], ["O", 0.5331, 0.5847, 0.1737], ["O", 0.3115, 0.68, 0.1287], ["O", 0.7817, 0.5559, 0.2566], ["O", 0.0419, 0.1131, 0.9632], ["O", 0.5205, 0.594, 0.5629], ["O", 0.9361, 0.6374, 0.4224], ["O", 0.144, 0.3039, 0.5423], ["O", 0.4819, 0.6663, 0.8147], ["Zr", 0.0924, 0.4729, 0.0235], ["O", 0.2502, 0.986, 0.6357], ["O", 0.8797, 0.308, 0.3403], ["Zr", 0.5687, 0.2748, 0.3523], ["Zr", 0.1231, 0.6208, 0.3918], ["O", 0.0034, 0.2062, 0.2023], ["O", 0.815, 0.7393, 0.0741], ["O", 0.8396, 0.7282, 0.6152], ["O", 0.6852, 0.106, 0.8918], ["O", 0.4699, 0.0939, 0.0811], ["O", 0.4269, 0.367, 0.2608], ["O", 0.1617, 0.6221, 0.9762], ["O", 0.7926, 0.5018, 0.7691], ["O", 0.2458, 0.4966, 0.3532], ["O", 0.8064, 0.1911, 0.0634], ["O", 0.7925, 0.5186, 0.5451], ["O", 0.4479, 0.15, 0.3034], ["O", 0.121, 0.3571, 0.8977], ["Zr", 0.6235, 0.1851, 0.0397], ["Zr", 0.0742, 0.3466, 0.2821], ["O", 0.0029, 0.4268, 0.6801], ["O", 0.5997, 0.8306, 0.2139], ["O", 0.0962, 0.9764, 0.4759], ["O", 0.1073, 0.6508, 0.5686], ["Zr", 0.4254, 0.3839, 0.8882], ["O", 0.3106, 0.179, 0.5488], ["Zr", 0.6047, 0.7969, 0.875], ["Zr", 0.3922, 0.9522, 0.9891], ["Zr", 0.6098, 0.443, 0.5906], ["Ga", 0.6257, 0.5696, 0.2969], ["O", 0.2055, 0.4038, 0.1473], ["O", 0.5211, 0.1143, 0.6792], ["O", 0.2529, 0.8346, 0.9629], ["O", 0.6443, 0.6931, 0.4028], ["Ga", 0.7877, 0.1701, 0.5516], ["O", 0.1886, 0.7758, 0.4026], ["O", 0.8526, 0.7909, 0.2783], ["Zr", 0.3416, 0.6565, 0.937], ["Zr", 0.4741, 0.745, 0.4556], ["O", 0.4914, 0.9102, 0.4139]]}, "structure_after_r2scan": {"lattice_angstrom": [[11.125, -0.305, -0.383], [-0.305, 11.857, 0.196], [-0.383, 0.196, 11.547]], "sites_fractional": [["Ga", 0.937, 0.9732, 0.4042], ["O", 0.2898, 0.0543, 0.8639], ["O", 0.344, 0.2662, 0.0108], ["O", 0.6609, 0.2749, 0.1964], ["O", 0.7471, 0.7055, 0.8776], ["O", 0.6702, 0.0521, 0.1996], ["Zr", 0.9274, 0.6257, 0.1448], ["Ga", 0.846, 0.8203, 0.9724], ["O", 0.3702, 0.7741, 0.5998], ["Zr", 0.0249, 0.0661, 0.1235], ["O", 0.0093, 0.7514, 0.0296], ["O", 0.682, 0.8764, 0.9858], ["Zr", 0.3667, 0.1089, 0.7051], ["Zr", 0.7621, 0.9032, 0.171], ["O", 0.7058, 0.1759, 0.4132], ["O", 0.8006, 0.0836, 0.6978], ["O", 0.3617, 0.8863, 0.1619], ["Zr", 0.8203, 0.1946, 0.2389], ["O", 0.5109, 0.4273, 0.7431], ["O", 0.832, 0.9115, 0.5096], ["Zr", 0.4992, 0.9876, 0.2481], ["Ga", 0.8701, 0.3873, 0.707], ["O", 0.9345, 0.8802, 0.8453], ["O", 0.8865, 0.9603, 0.0535], ["Ga", 0.8249, 0.5799, 0.8552], ["Zr", 0.0852, 0.7683, 0.8599], ["O", 0.2385, 0.7103, 0.7977], ["O", 0.2031, 0.1202, 0.0937], ["O", 0.2891, 0.4931, 0.8068], ["O", 0.507, 0.3441, 0.5036], ["O", 0.8785, 0.2934, 0.832], ["O", 0.8953, 0.5244, 0.9933], ["O", 0.9449, 0.1188, 0.4998], ["O", 0.3657, 0.6298, 0.3496], ["Zr", 0.1284, 0.1305, 0.5488], ["Zr", 0.3489, 0.5138, 0.2077], ["O", 0.0875, 0.6755, 0.2368], ["O", 0.0572, 0.8128, 0.6784], ["O", 0.8978, 0.0427, 0.2614], ["Zr", 0.1887, 0.8434, 0.556], ["Zr", 0.1771, 0.8061, 0.1479], ["O", 0.3254, 0.2653, 0.7867], ["Zr", 0.3103, 0.2346, 0.1822], ["O", 0.4533, 0.7758, 0.9874], ["O", 0.5772, 0.3126, 0.9551], ["O", 1.0, 0.4631, 0.174], ["Zr", 0.1757, 0.363, 0.6986], ["Ga", 0.4687, 0.7468, 0.1487], ["O", 0.8, 0.3286, 0.5712], ["O", 0.6737, 0.8843, 0.7275], ["Ga", 0.6233, 0.0275, 0.7554], ["Zr", 0.353, 0.6057, 0.6776], ["Zr", 0.8543, 0.1417, 0.8839], ["Zr", 0.8198, 0.7383, 0.4505], ["O", 0.3962, 0.4943, 0.0241], ["Zr", 0.8499, 0.4513, 0.4173], ["O", 0.6627, 0.4448, 0.3705], ["O", 0.4823, 0.9402, 0.8277], ["Zr", 0.8482, 0.8877, 0.6842], ["Zr", 0.9977, 0.6313, 0.6286], ["Zr", 0.1971, 0.1845, 0.9157], ["O", 0.9739, 0.6353, 0.8028], ["Zr", 0.3189, 0.3409, 0.4615], ["O", 0.0231, 0.4985, 0.4034], ["O", 0.1216, 0.1848, 0.7124], ["O", 0.2998, 0.4465, 0.5929], ["O", 0.1061, 0.936, 0.2007], ["O", 0.216, 0.2398, 0.3289], ["O", 0.5274, 0.6022, 0.1913], ["O", 0.3106, 0.6707, 0.1238], ["O", 0.8187, 0.5956, 0.2967], ["O", 0.0253, 0.1139, 0.9443], ["O", 0.5032, 0.5989, 0.5751], ["O", 0.0091, 0.7228, 0.4695], ["O", 0.1316, 0.3066, 0.5152], ["O", 0.4701, 0.6512, 0.8188], ["Zr", 0.0671, 0.4415, 0.0108], ["O", 0.247, 0.9943, 0.6293], ["O", 0.9009, 0.3093, 0.3477], ["Zr", 0.5767, 0.2805, 0.349], ["Zr", 0.1644, 0.6244, 0.3964], ["O", 0.0052, 0.2259, 0.1858], ["O", 0.8008, 0.7379, 0.1142], ["O", 0.8309, 0.7331, 0.6332], ["O", 0.6716, 0.1018, 0.8897], ["O", 0.4753, 0.0611, 0.0602], ["O", 0.4216, 0.3686, 0.2781], ["O", 0.1477, 0.5835, 0.9767], ["O", 0.7563, 0.4877, 0.741], ["O", 0.2299, 0.4669, 0.3466], ["O", 0.8104, 0.1826, 0.0543], ["O", 0.8427, 0.5632, 0.5376], ["O", 0.4506, 0.1532, 0.28], ["O", 0.1247, 0.3407, 0.8874], ["Zr", 0.6207, 0.1755, 0.0383], ["Zr", 0.0765, 0.3564, 0.2977], ["O", 0.0205, 0.453, 0.6771], ["O", 0.5904, 0.8422, 0.2065], ["O", 0.0943, 0.9704, 0.4622], ["O", 0.1798, 0.6352, 0.5807], ["Zr", 0.4265, 0.3815, 0.8967], ["O", 0.3143, 0.1912, 0.5539], ["Zr", 0.5874, 0.7901, 0.8618], ["Zr", 0.3796, 0.9427, 0.9688], ["Zr", 0.5975, 0.4627, 0.6148], ["Ga", 0.6481, 0.5893, 0.3006], ["O", 0.2065, 0.3874, 0.1421], ["O", 0.5318, 0.1151, 0.6618], ["O", 0.2128, 0.8499, 0.9765], ["O", 0.6368, 0.6987, 0.411], ["Ga", 0.8049, 0.1694, 0.5511], ["O", 0.244, 0.7884, 0.4028], ["O", 0.8572, 0.8419, 0.3137], ["Zr", 0.3254, 0.6326, 0.9393], ["Zr", 0.4505, 0.749, 0.4525], ["O", 0.4855, 0.9075, 0.399]]}, "run_times": ["r²SCAN and HSE06 on the channel's crystal in our DFT code (4 atoms): 11 s on 16 vCPUs (Intel Xeon).", "melt, quench and vibrations of the glass with PET-MAD, 6 runs (116 atoms): 1,118 to 2,377 s each on 4 vCPUs (AMD EPYC, Intel Xeon).", "r²SCAN relaxation of the glass in our DFT code, 6 runs (116 atoms): 289 to 874 s each on 16 vCPUs (AMD EPYC, Intel Xeon).", "levels of the glass in our DFT code, once with HSE06 and twice with dielectric-dependent PBE0, 6 runs (116 atoms): 383 to 644 s each on 16 vCPUs (AMD EPYC, Intel Xeon).", "melt and quench of the insulator on the channel with PET-MAD, 10 runs (293 atoms): 792 to 1,807 s each on 16 vCPUs (AMD EPYC, Intel Xeon).", "r²SCAN relaxation of the stack in our DFT code, 10 runs (383 atoms): 392 to 703 s each on 16 vCPUs (AMD EPYC, Intel Xeon)."]}